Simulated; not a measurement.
{"formula": "Co5Ir3", "space_group": "C2/c", "property": "magnetic ground state among collinear orders", "method": {"name": "r²SCAN", "program": "dft", "known_error": "On metals of V to Ni other than oxides and halides in our tests, it told rightly whether a magnet has a net moment or is an antiferromagnet in 82 of 96, made strong magnets' net moments 14% too large on average, and gave moments to 13 of 22 that have no magnetic order. Its competing phases and elements may have used one too. Put on one zero, their energies agreed within 0.13 meV per atom in nine of ten, but about one magnetic run in fifty ended in another state."}, "notes": ["The moments are spins alone, and a site's is that within a sphere whose radius is about 0.4 of its atom's shortest bond.", "A label such as Co1 counts that element's sites, in the structure's order.", "The values with spin–orbit coupling rest on a further run, with no atom moved and the spins started along c. All the others leave it out.", "Moments that are too large can reverse the polarisation's sign, as they do in iron.", "r²SCAN puts the magnetic metals Cr, Fe and Co too low in energy beside many of their compounds, so one that has been made can seem unstable, most of all where that element is among its competing phases.", "In our tests r²SCAN made most magnetic metals' net moments too large, a few by over half. A weak moment can be several times too large, and even a large one may not be real."], "caution": "Some of these results are doubtful; see the notes after them.", "structure": {"cell": {"a": 9.819, "b": 9.059, "c": 4.908, "beta": 116.07}, "sites": [["Co", "4e", 0, 0.0421, 0.25], ["Co", "8f", 0.1269, 0.29, 0.4979], ["Co", "8f", 0.2471, 0.0426, 0.7382], ["Ir", "4e", 0, 0.5409, 0.25], ["Ir", "8f", 0.1256, 0.2034, 0.0057]], "relaxed_in": "r²SCAN", "starting_structure": "a calculated one from the Alexandria database"}, "values": {"magnetic_order": "ferromagnetic", "kind_of_order_is_decided_in_this_method": true, "net_moment_μB_per_formula_unit": 10.82, "magnetisation_T": 1.29, "site_moments_μB": {"Co1": 2.01, "Co2": 1.96, "Co3": 2.01, "Ir1": 0.44, "Ir2": 0.55}, "spin_polarisation_at_fermi_level_percent": -24, "with_spin_orbit": {"sizes_of_spin_moments_μB": {"Co": 1.98, "Ir": {"from": 0.41, "to": 0.54}}, "net_spin_moment_μB_per_formula_unit": 10.71}, "without_it_on_the_same_k_points": {"sizes_of_spin_moments_μB": {"Co": 1.99, "Ir": {"from": 0.44, "to": 0.56}}, "net_spin_moment_μB_per_formula_unit": 10.85}, "list_of_orders": [{"order": "parallel spins", "energy_meV_per_magnetic_atom": 0}, {"order": "spins opposed in half of the Co2–Co2 pairs at 2.51 Å, half of the Co2–Co3 pairs at 2.54 Å and 1/4 of the Co1–Co3 pairs at 2.56 Å", "energy_meV_per_magnetic_atom": 106}, {"order": "spins opposed in none of the Co2–Co2 pairs at 2.51 Å, none of the Co2–Co3 pairs at 2.54 Å and all of the Co1–Co3 pairs at 2.56 Å", "energy_meV_per_magnetic_atom": 108}, {"order": "spins opposed in all of the Co2–Co2 pairs at 2.51 Å, all of the Co2–Co3 pairs at 2.54 Å and none of the Co1–Co3 pairs at 2.56 Å", "energy_meV_per_magnetic_atom": 132}]}, "ground_state": {"method": "r²SCAN", "program": "dft", "energy_above_hull_meV_per_atom": 34}, "notes_on_the_results": {"notes": ["By their coarse meshes of k-points, the list's energies can be several meV off.", "The polarisation is averaged over about 0.1 eV, and is negative since it favours the minority spin.", "This is the lowest state found from 20 collinear starts. The list's distances and energies, per Co, are from rougher runs with fewer k-points, on the structure relaxed from parallel spins. With the two compared states relaxed and with the full k-points, the best other state lies 86 meV per Co higher. The list leaves out further states, from +138 up."]}}